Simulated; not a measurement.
{"formula": "C14H12Br2O2", "space_group": "P-1", "property": "effective masses", "method": {"name": "r²SCAN+rVV10 without spin–orbit coupling or phonons, as the bare bands' conductivity masses, averaged over each edge's carriers at 300 K", "program": "The DFT code and BoltzTraP2 26.3.1"}, "notes": ["A carrier's mass is the harmonic mean over directions.", "The distance to the next band is the least at one k-point, among the states within 0.1 eV of the edge.", "A density-of-states mass gives the effective density of states at 300 K, and can lie under the conductivity mass where a band isn't parabolic.", "Coordinates of k are in the reciprocal axes of the conventional cell.", "The remaining notes are on the crystal's structure and ground state.", "In a crystal of molecules, the gap in r²SCAN+rVV10 was typically 35 to 45% narrower than by G₀W₀ in our tests."], "values": {"electron_mass_mₑ": 17, "electron_masses_by_direction_mₑ": {"at 11° from a": 11, "at 15° from the normal to the ac plane": 18, "at 20° from [1−1−1]": 32}, "electron_density_of_states_mass_mₑ": 9.3, "effective_density_of_conduction_states_at_300_K_per_cm3": 7.1e+20, "conduction_bottom_at": "zone-boundary point k = (0.5, 0.5, 0.5)", "distance_to_the_next_conduction_band_eV": 0.14, "hole_mass_mₑ": 4.8, "hole_masses_by_direction_mₑ": {"at 7° from c": 3.1, "at 6° from a": 4.0, "at 7° from the normal to the ac plane": 19}, "hole_density_of_states_mass_mₑ": 4.8, "effective_density_of_valence_states_at_300_K_per_cm3": 2.6e+20, "valence_top_at": "zone-boundary point k = (0.5, 0, 0.5)", "distance_to_the_next_valence_band_eV": 0.03}, "structure": {"cell": {"a": 8.042, "b": 8.743, "c": 9.597, "alpha": 73.72, "beta": 80.7, "gamma": 72.45}, "sites": [["C", "2i", 0.0182, 0.1808, 0.1709], ["C", "2i", 0.0555, 0.6705, 0.0718], ["C", "2i", 0.0788, 0.2152, 0.8731], ["C", "2i", 0.09, 0.688, 0.9185], ["C", "2i", 0.1545, 0.0604, 0.1185], ["C", "2i", 0.1652, 0.5303, 0.1745], ["C", "2i", 0.1854, 0.0775, 0.9641], ["C", "2i", 0.1829, 0.3592, 0.4142], ["C", "2i", 0.2376, 0.5724, 0.8511], ["C", "2i", 0.2608, 0.9207, 0.21], ["C", "2i", 0.3208, 0.9543, 0.9123], ["C", "2i", 0.3088, 0.4136, 0.4779], ["C", "2i", 0.392, 0.8058, 0.1554], ["C", "2i", 0.4229, 0.8225, 1.0041], ["H", "2i", 0.0045, 0.8331, 0.7124], ["H", "2i", 0.1022, 0.2308, 0.7565], ["H", "2i", 0.0831, 0.3207, 0.4964], ["H", "2i", 0.2259, 0.6007, 0.7344], ["H", "2i", 0.2378, 0.4435, 0.8989], ["H", "2i", 0.2398, 0.5184, 0.5243], ["H", "2i", 0.2508, 0.2593, 0.3614], ["H", "2i", 0.3641, 0.5836, 0.868], ["H", "2i", 0.3722, 0.3112, 0.5641], ["H", "2i", 0.4105, 0.4477, 0.3955], ["H", "2i", 0.4713, 0.7, 0.2279], ["H", "2i", 0.5245, 0.7296, 0.9618], ["O", "2i", 0.0827, 0.4957, 0.308], ["O", "2i", 0.3134, 0.454, 0.1431], ["Br", "2i", 0.2203, 0.8878, 0.4156], ["Br", "2i", 0.362, 0.9662, 0.7094]], "relaxed_in": "r²SCAN+rVV10", "starting_structure": "a measured one from the Crystallography Open Database"}, "ground_state": {"method": "r²SCAN+rVV10", "program": "dft", "energy_above_hull_meV_per_atom": 184, "magnetic_order": "none"}, "notes_on_the_results": {"notes": ["The remaining notes are on the crystal's structure and ground state.", "Its volume ends 7% smaller than in the measured structure from which it began. The calculation leaves out thermal and zero-point expansion."], "on_the_method": {"known_error": "We have no test on crystals of molecules or on bands as narrow as its electrons' and holes', whose masses depend strongly on the functional, and whose real carriers often hop as small polarons."}}, "run_times": {"this_property": ["r²SCAN+rVV10 single point with band energies, 4 runs (60 atoms, 18 k-points): from 40 s (bands at 51 k-points) to 83 s (bands at 320 k-points) on 16 vCPUs (Intel Xeon), summing to 4.6 min.", "BoltzTraP2, band interpolation and Boltzmann transport (60 atoms, 4 bands, 304 irreducible k-points): 4 s on 4 vCPUs (AMD EPYC).", "Together these used 73 vCPU-minutes."]}}